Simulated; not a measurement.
{"formula": "HfRh5In4", "space_group": "P4/mmm", "property": "Bader charges", "method": {"name": "r²SCAN, with Bader's analysis of the density", "program": "our DFT code", "known_error": "In our tests on over 100 crystals, our DFT code's and VASP's mean charges of an element differed by 0.01 e in the median, and by about 0.3 e at most, in perchlorates, where our DFT code's match a calculation with all the electrons."}, "notes": ["Sites are numbered by element in the order of the structure's list, and are given only where an element's atoms differ by 0.05 e or more.", "A Bader charge is not an oxidation state: in a salt it's usually smaller, and in an alloy it also counts how the atoms share the space.", "Our own script averages the atoms' charges, and gives any maximum of the density on a bond between two like atoms of a non-metal or metalloid to those atoms.", "Electrons between the atoms, as in an electride, count as an atom's unless the density has a maximum there.", "The values leave out spin–orbit coupling."], "values": {"mean_charges_e": {"Hf": 1.71, "Rh": -0.86, "In": 0.64}, "charges_of_unlike_sites_e": {"Rh1": -0.69, "Rh2": -1.1, "Rh3": -0.7, "In1": 0.6, "In2": 0.69}, "mean_basin_volumes_Å3": {"Hf": 12.4, "Rh": 18.6, "In": 15.3}}, "structure": {"cell": {"a": 3.262, "c": 15.62}, "sites": [["Hf", "1a", 0, 0, 0], ["Rh", "1d", 0.5, 0.5, 0.5], ["Rh", "2h", 0.5, 0.5, 0.0968], ["Rh", "2h", 0.5, 0.5, 0.2997], ["In", "2g", 0, 0, 0.2015], ["In", "2g", 0, 0, 0.3999]], "relaxed_in": "r²SCAN", "starting_structure": "a calculated one from the Alexandria database"}, "ground_state": {"method": "r²SCAN", "program": "our DFT code", "energy_above_hull_meV_per_atom": 33, "magnetic_order": "none"}, "run_times": {"this_property": ["Our DFT code, r²SCAN single point with Bader charges (10 atoms, 512 k-points): 29 s on 4 vCPUs (AMD EPYC)."]}}